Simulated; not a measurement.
{"material": "Bi(0001) on V-ended V₂AlC(0001) (211 MAX structure)", "family": "metal films on conducting carbides and nitrides", "design": {"metal": "Bi(0001)", "substrate": "V2AlC(0001):V"}, "interface": "Bi(0001) on V-ended V₂AlC(0001) (211 MAX structure)", "metal_structure": "α-arsenic", "model": "A clean film on a clean face, at 0 K. It is strained to a common cell with at least six of its atoms to a layer, and never to a smaller one or a multiple of that, even where the two lattices match, so it usually meets the face at many different sites. The work of adhesion is the work to part them, or twice the metal's surface energy if that is less. The contact angle follows from it by the Young–Dupré equation.", "method": "r²SCAN+rVV10 with PAW at 450 eV, in the DFT code. The learned potential PET-MAD searched for the face's reconstruction and the film's placing, and DFT relaxed the lowest that it found, with the ceramic's lower half held and the film's outer layers rigid. There is no dipole correction. The metal's surface energy is for the film's own strain, by r²SCAN+rVV10, with its own PAW datasets and a smooth cutoff centred on 330 eV. The crystal was strained in the plane as the film is, and its planes' spacing was relaxed. A slab of eight such planes, with one cell in the plane and so no room to reconstruct, was relaxed, and counted from that crystal. With no strain that method gives 0.31 J/m², against 0.31 at 450 eV in the DFT code. Each material's crystal, the ceramic's surface energy and an insulator's band edges were calculated once beforehand, and aren't among this design's timed runs. The crystals and edges are from the DFT code, and a surface energy whose method isn't given above is from the DFT code.", "check_against_measurements": {"summary": "The work of adhesion was compared with published wetting, mostly read at second hand (Samsonov 1980, Xiao 1996, Nicholas 1998, Frage 2002, and others). Nearly all is of liquid drops, whose works were divided by 0.78, the median ratio of the liquids' measured tensions to the calculated surface energies. Only six pairs on these crystals were scored, too few for a verdict. Changes between Ag, Cu, Co and Ni on TiN were 0.89 J/m² off, against 1.68 for predicting none. The one change of substrate was 2.7 J/m² off, against a single doubtful angle for Co on ZrN, so the least change is supported only for a change of metal. On TiN and TiC, Ag, Cu, Co and Sn came out 0.5 to 1.2 J/m² too high. Pairs that reacted in the laboratory or were disputed were left out, though some are allowed here, such as Co on TiC. The angle was not scored, and the height is unchecked. Those six are all on the rock salt structure. Two that were found later, Cu on Mo₂C and Ag on Ti₂SnC, were missed by 0.1 and 0.2 J/m². The second was calculated to wet fully, so its value is just twice silver's surface energy. The other structures are unchecked, as are films of Sb, Bi and compounds.", "properties": {"work of adhesion": {"bar": "missed, with an error in a change of 1.30 J/m² where at most 0.45 was allowed, on 4 independent changes where 8 were needed", "least_change_taken_as_resolved": "1.5 J/m²"}}}, "warnings": ["This face's ending names its highest atoms, or an ionic crystal's highest cation, which needn't make up its whole outer plane.", "There is no spin–orbit coupling, which weakens the bonds of metallic bismuth, and lowers the conduction edge of a compound of lead or bismuth."], "caution": "Some of these results are doubtful; see the notes after them.", "work_of_adhesion_J_per_m2": 0.51, "work_to_part_J_per_m2": 1.73, "work_to_part_before_sides_relax_J_per_m2": 1.85, "work_to_part_by_PET_MAD_J_per_m2": 1.58, "given_back_as_sides_relax_J_per_m2": {"film": 0.09, "ceramic": 0.02}, "contact_angle_degrees": 0, "metal_surface_energy_J_per_m2": 0.25, "ceramic_surface_energy_mean_of_both_faces_J_per_m2": 2.72, "first_layer_above_highest_ceramic_atom_angstrom": 2.46, "first_layer_to_nearest_ceramic_atom": {"Bi–Al": {"least_angstrom": 6.93, "mean_angstrom": 6.94, "film_atoms": 7, "film_atoms_near_the_least": 7, "near_means_within_angstrom": 0.35}, "Bi–V": {"least_angstrom": 2.65, "mean_angstrom": 2.7, "film_atoms": 7, "film_atoms_near_the_least": 7, "near_means_within_angstrom": 0.35}, "Bi–C": {"least_angstrom": 3.61, "mean_angstrom": 3.74, "film_atoms": 7, "film_atoms_near_the_least": 6, "near_means_within_angstrom": 0.35}}, "in_the_top_angstrom_of_a_cell_of_the_bare_face": "1 V", "area_angstrom2": 114.9, "film_principal_strains": [-0.0368, -0.0368], "angle_as_laid_between_film_shortest_in_plane_bond_and_face_shortest_repeat_degrees": 19.1, "k_mesh": [3, 3, 1], "crystals": ["V₂AlC is indexed in P63/mmc, with a = 2.880 Å, c = 13.098 Å, as DFT relaxed it. It started from the Materials Project's entry mp-1025497, which PET-MAD relaxed first.", "Bi is indexed in R-3m, with a = 4.521 Å, c = 12.034 Å, as DFT relaxed it. It started from the Crystallography Open Database's entry 9009658, which PET-MAD relaxed first."], "structure_relaxed_by_PET_MAD": {"cell_angstrom": [[11.52, 0.0, 0.0], [-5.76, 9.977, 0.0], [0.0, 0.0, 34.479]], "elements": ["Al", "Al", "Al", "Al", "Al", "Al", "Al", "Al", "Al", "Al", "Al", "Al", "Al", "Al", "Al", "Al", "V", "V", "V", "V", "V", "V", "V", "V", "V", "V", "V", "V", "V", "V", "V", "V", "C", "C", "C", "C", "C", "C", "C", "C", "C", "C", "C", "C", "C", "C", "C", "C", "V", "V", "V", "V", "V", "V", "V", "V", "V", "V", "V", "V", "V", "V", "V", "V", "Al", "Al", "Al", "Al", "Al", "Al", "Al", "Al", "Al", "Al", "Al", "Al", "Al", "Al", "Al", "Al", "V", "V", "V", "V", "V", "V", "V", "V", "V", "V", "V", "V", "V", "V", "V", "V", "C", "C", "C", "C", "C", "C", "C", "C", "C", "C", "C", "C", "C", "C", "C", "C", "V", "V", "V", "V", "V", "V", "V", "V", "V", "V", "V", "V", "V", "V", "V", "V", "Bi", "Bi", "Bi", "Bi", "Bi", "Bi", "Bi", "Bi", "Bi", "Bi", "Bi", "Bi", "Bi", "Bi", "Bi", "Bi", "Bi", "Bi", "Bi", "Bi", "Bi", "Bi", "Bi", "Bi", "Bi", "Bi", "Bi", "Bi", "Bi", "Bi", "Bi", "Bi", "Bi", "Bi", "Bi", "Bi", "Bi", "Bi", "Bi", "Bi", "Bi", "Bi"], "positions_angstrom": [[0.001, 1.662, 5.5], [-1.439, 4.156, 5.5], [-2.879, 6.65, 5.5], [-4.319, 9.144, 5.5], [2.881, 1.662, 5.5], [1.441, 4.156, 5.5], [0.001, 6.65, 5.5], [-1.439, 9.144, 5.5], [5.761, 1.662, 5.5], [4.321, 4.156, 5.5], [2.881, 6.65, 5.5], [1.441, 9.144, 5.5], [8.641, 1.662, 5.5], [7.201, 4.156, 5.5], [5.761, 6.65, 5.5], [4.321, 9.144, 5.5], [1.44, 0.832, 7.651], [-0.0, 3.326, 7.651], [-1.44, 5.82, 7.651], [-2.88, 8.314, 7.651], [4.32, 0.832, 7.651], [2.88, 3.326, 7.651], [1.44, 5.82, 7.651], [-0.0, 8.314, 7.651], [7.2, 0.832, 7.651], [5.76, 3.326, 7.651], [4.32, 5.82, 7.651], [2.88, 8.314, 7.651], [10.08, 0.832, 7.651], [8.64, 3.326, 7.651], [7.2, 5.82, 7.651], [5.76, 8.314, 7.651], [5.76, 9.976, 8.779], [10.08, 2.494, 8.779], [8.64, 4.988, 8.779], [7.2, 7.482, 8.779], [-2.88, 9.976, 8.779], [1.44, 2.494, 8.779], [-0.0, 4.988, 8.779], [-1.44, 7.482, 8.779], [-0.0, 9.976, 8.779], [4.32, 2.494, 8.779], [2.88, 4.988, 8.779], [1.44, 7.482, 8.779], [2.88, 9.976, 8.779], [7.2, 2.494, 8.779], [5.76, 4.988, 8.779], [4.32, 7.482, 8.779], [0.0, 1.663, 9.905], [-1.44, 4.157, 9.905], [-2.88, 6.651, 9.905], [-4.32, 9.145, 9.905], [2.88, 1.663, 9.905], [1.44, 4.157, 9.905], [-0.0, 6.651, 9.905], [-1.44, 9.145, 9.905], [5.76, 1.663, 9.905], [4.32, 4.157, 9.905], [2.88, 6.651, 9.905], [1.44, 9.145, 9.905], [8.64, 1.663, 9.905], [7.2, 4.157, 9.905], [5.76, 6.651, 9.905], [4.32, 9.145, 9.905], [1.44, 0.83, 12.073], [-0.002, 3.322, 12.073], [-1.442, 5.816, 12.073], [-2.881, 8.312, 12.076], [4.319, 0.83, 12.077], [2.879, 3.324, 12.074], [1.438, 5.818, 12.073], [-0.002, 8.313, 12.074], [7.198, 0.829, 12.075], [5.76, 3.323, 12.074], [4.317, 5.818, 12.073], [2.877, 8.312, 12.077], [10.077, 0.828, 12.074], [8.638, 3.322, 12.076], [7.199, 5.816, 12.075], [5.757, 8.312, 12.075], [-0.002, 1.647, 14.249], [-1.442, 4.149, 14.256], [-2.869, 6.646, 14.256], [-4.326, 9.149, 14.256], [2.883, 1.656, 14.257], [1.44, 4.151, 14.252], [-0.009, 6.653, 14.249], [-1.432, 9.142, 14.258], [5.755, 1.663, 14.26], [4.33, 4.156, 14.25], [2.88, 6.649, 14.256], [1.436, 9.132, 14.26], [8.648, 1.658, 14.259], [7.198, 4.145, 14.258], [5.755, 6.635, 14.255], [4.314, 9.144, 14.259], [5.757, 9.978, 15.412], [10.082, 2.48, 15.395], [8.647, 4.97, 15.387], [7.199, 7.477, 15.373], [-2.873, 9.984, 15.389], [1.432, 2.473, 15.385], [-0.01, 4.997, 15.383], [-1.433, 7.476, 15.412], [-0.017, 9.977, 15.403], [4.326, 2.495, 15.394], [2.896, 4.983, 15.385], [1.432, 7.48, 15.394], [2.883, 9.954, 15.401], [7.212, 2.5, 15.4], [5.755, 4.978, 15.412], [4.305, 7.476, 15.387], [1.445, 0.83, 16.509], [0.001, 3.319, 16.466], [-1.439, 5.807, 16.509], [-2.89, 8.326, 16.466], [4.313, 0.842, 16.526], [2.88, 3.319, 16.466], [1.438, 5.814, 16.462], [-0.005, 8.313, 16.501], [7.201, 0.825, 16.445], [5.767, 3.321, 16.5], [4.312, 5.817, 16.508], [2.868, 8.294, 16.527], [10.078, 0.819, 16.501], [8.655, 3.317, 16.523], [7.223, 5.814, 16.467], [5.748, 8.288, 16.465], [8.872, 9.316, 18.996], [11.347, 2.274, 18.971], [12.174, 6.479, 18.972], [18.75, 0.803, 19.084], [15.417, 3.649, 18.969], [16.307, 7.954, 19.003], [7.996, 5.101, 18.998], [9.776, 6.884, 20.852], [6.438, 9.961, 20.849], [12.986, 4.132, 21.035], [13.864, 8.399, 20.788], [16.238, 1.225, 20.785], [16.968, 5.532, 20.86], [8.839, 2.767, 20.792], [7.219, 7.463, 23.355], [9.688, 0.337, 23.355], [10.51, 4.613, 23.355], [11.333, 8.888, 23.355], [13.802, 1.762, 23.355], [14.625, 6.038, 23.355], [17.916, 3.188, 23.355], [8.865, 9.364, 24.968], [11.333, 2.238, 24.968], [12.156, 6.513, 24.968], [18.739, 0.812, 24.968], [15.447, 3.663, 24.968], [16.27, 7.938, 24.968], [8.042, 5.088, 24.968], [9.688, 6.988, 27.366], [6.396, 9.839, 27.366], [12.979, 4.138, 27.366], [13.802, 8.414, 27.366], [16.27, 1.287, 27.366], [17.093, 5.563, 27.366], [8.865, 2.713, 27.366], [7.219, 7.463, 28.979], [9.688, 0.337, 28.979], [10.51, 4.613, 28.979], [11.333, 8.888, 28.979], [13.802, 1.762, 28.979], [14.625, 6.038, 28.979], [17.916, 3.188, 28.979]]}, "structure_relaxed_by_DFT": {"cell_angstrom": [[11.52, 0.0, 0.0], [-5.76, 9.977, 0.0], [0.0, 0.0, 34.479]], "elements": ["Al", "Al", "Al", "Al", "Al", "Al", "Al", "Al", "Al", "Al", "Al", "Al", "Al", "Al", "Al", "Al", "V", "V", "V", "V", "V", "V", "V", "V", "V", "V", "V", "V", "V", "V", "V", "V", "C", "C", "C", "C", "C", "C", "C", "C", "C", "C", "C", "C", "C", "C", "C", "C", "V", "V", "V", "V", "V", "V", "V", "V", "V", "V", "V", "V", "V", "V", "V", "V", "Al", "Al", "Al", "Al", "Al", "Al", "Al", "Al", "Al", "Al", "Al", "Al", "Al", "Al", "Al", "Al", "V", "V", "V", "V", "V", "V", "V", "V", "V", "V", "V", "V", "V", "V", "V", "V", "C", "C", "C", "C", "C", "C", "C", "C", "C", "C", "C", "C", "C", "C", "C", "C", "V", "V", "V", "V", "V", "V", "V", "V", "V", "V", "V", "V", "V", "V", "V", "V", "Bi", "Bi", "Bi", "Bi", "Bi", "Bi", "Bi", "Bi", "Bi", "Bi", "Bi", "Bi", "Bi", "Bi", "Bi", "Bi", "Bi", "Bi", "Bi", "Bi", "Bi", "Bi", "Bi", "Bi", "Bi", "Bi", "Bi", "Bi", "Bi", "Bi", "Bi", "Bi", "Bi", "Bi", "Bi", "Bi", "Bi", "Bi", "Bi", "Bi", "Bi", "Bi"], "positions_angstrom": [[0.001, 1.662, 5.5], [-1.439, 4.156, 5.5], [-2.879, 6.65, 5.5], [-4.319, 9.144, 5.5], [2.881, 1.662, 5.5], [1.441, 4.156, 5.5], [0.001, 6.65, 5.5], [-1.439, 9.144, 5.5], [5.761, 1.662, 5.5], [4.321, 4.156, 5.5], [2.881, 6.65, 5.5], [1.441, 9.144, 5.5], [8.641, 1.662, 5.5], [7.201, 4.156, 5.5], [5.761, 6.65, 5.5], [4.321, 9.144, 5.5], [1.44, 0.832, 7.651], [-0.0, 3.326, 7.651], [-1.44, 5.82, 7.651], [-2.88, 8.314, 7.651], [4.32, 0.832, 7.651], [2.88, 3.326, 7.651], [1.44, 5.82, 7.651], [-0.0, 8.314, 7.651], [7.2, 0.832, 7.651], [5.76, 3.326, 7.651], [4.32, 5.82, 7.651], [2.88, 8.314, 7.651], [10.08, 0.832, 7.651], [8.64, 3.326, 7.651], [7.2, 5.82, 7.651], [5.76, 8.314, 7.651], [5.76, 9.976, 8.779], [10.08, 2.494, 8.779], [8.64, 4.988, 8.779], [7.2, 7.482, 8.779], [-2.88, 9.976, 8.779], [1.44, 2.494, 8.779], [-0.0, 4.988, 8.779], [-1.44, 7.482, 8.779], [-0.0, 9.976, 8.779], [4.32, 2.494, 8.779], [2.88, 4.988, 8.779], [1.44, 7.482, 8.779], [2.88, 9.976, 8.779], [7.2, 2.494, 8.779], [5.76, 4.988, 8.779], [4.32, 7.482, 8.779], [0.0, 1.663, 9.905], [-1.44, 4.157, 9.905], [-2.88, 6.651, 9.905], [-4.32, 9.145, 9.905], [2.88, 1.663, 9.905], [1.44, 4.157, 9.905], [0.0, 6.651, 9.905], [-1.44, 9.145, 9.905], [5.76, 1.663, 9.905], [4.32, 4.157, 9.905], [2.88, 6.651, 9.905], [1.44, 9.145, 9.905], [8.64, 1.663, 9.905], [7.2, 4.157, 9.905], [5.76, 6.651, 9.905], [4.32, 9.145, 9.905], [1.441, 0.832, 12.051], [-0.002, 3.323, 12.052], [-1.439, 5.815, 12.05], [-2.88, 8.313, 12.052], [4.319, 0.83, 12.053], [2.881, 3.323, 12.052], [1.439, 5.82, 12.052], [-0.001, 8.313, 12.052], [7.199, 0.83, 12.054], [5.76, 3.323, 12.052], [4.316, 5.818, 12.051], [2.88, 8.312, 12.053], [10.079, 0.829, 12.052], [8.639, 3.324, 12.053], [7.2, 5.817, 12.052], [5.758, 8.312, 12.052], [-0.002, 1.657, 14.213], [-1.446, 4.151, 14.218], [-2.869, 6.643, 14.21], [-4.324, 9.155, 14.211], [2.882, 1.657, 14.218], [1.438, 4.153, 14.208], [-0.004, 6.649, 14.212], [-1.444, 9.144, 14.212], [5.754, 1.662, 14.217], [4.32, 4.155, 14.212], [2.878, 6.653, 14.218], [1.438, 9.137, 14.218], [8.642, 1.662, 14.217], [7.201, 4.154, 14.212], [5.748, 6.639, 14.21], [4.318, 9.139, 14.212], [5.758, 9.98, 15.367], [10.08, 2.487, 15.363], [8.64, 4.979, 15.353], [7.198, 7.479, 15.322], [-2.878, 9.978, 15.354], [1.432, 2.48, 15.348], [-0.009, 4.995, 15.347], [-1.436, 7.475, 15.366], [-0.014, 9.977, 15.354], [4.319, 2.494, 15.362], [2.89, 4.986, 15.347], [1.434, 7.479, 15.362], [2.881, 9.96, 15.354], [7.207, 2.499, 15.353], [5.751, 4.98, 15.366], [4.312, 7.48, 15.353], [1.445, 0.832, 16.457], [0.005, 3.333, 16.414], [-1.441, 5.807, 16.457], [-2.893, 8.307, 16.403], [4.311, 0.829, 16.462], [2.864, 3.323, 16.414], [1.443, 5.804, 16.412], [-0.005, 8.318, 16.428], [7.198, 0.828, 16.395], [5.767, 3.318, 16.427], [4.311, 5.819, 16.456], [2.881, 8.304, 16.462], [10.071, 0.82, 16.428], [8.642, 3.327, 16.46], [7.2, 5.826, 16.404], [5.766, 8.302, 16.406], [8.844, 9.315, 18.911], [11.331, 2.275, 18.901], [12.18, 6.491, 18.907], [18.73, 0.805, 19.041], [15.417, 3.642, 18.898], [16.3, 7.954, 18.912], [7.993, 5.118, 18.904], [9.766, 6.87, 20.709], [6.435, 9.971, 20.714], [12.982, 4.134, 20.921], [13.889, 8.4, 20.686], [16.199, 1.202, 20.678], [16.945, 5.544, 20.712], [8.815, 2.806, 20.675], [7.221, 7.462, 23.288], [9.689, 0.336, 23.288], [10.512, 4.612, 23.288], [11.335, 8.888, 23.288], [13.804, 1.762, 23.288], [14.626, 6.037, 23.288], [17.918, 3.187, 23.288], [8.866, 9.363, 24.901], [11.335, 2.237, 24.901], [12.158, 6.512, 24.901], [18.741, 0.812, 24.901], [15.449, 3.662, 24.901], [16.272, 7.938, 24.901], [8.044, 5.087, 24.901], [9.689, 6.988, 27.299], [6.398, 9.838, 27.299], [12.981, 4.137, 27.299], [13.804, 8.413, 27.299], [16.272, 1.287, 27.299], [17.095, 5.562, 27.299], [8.866, 2.712, 27.299], [7.221, 7.462, 28.912], [9.689, 0.336, 28.912], [10.512, 4.612, 28.912], [11.335, 8.888, 28.912], [13.804, 1.762, 28.912], [14.626, 6.037, 28.912], [17.918, 3.187, 28.912]]}, "work_of_adhesion_is_capped": "The calculated work to part is larger than the metal's own work of cohesion, so the work of adhesion is the latter. The work to part is the interface's, and a margin of under about 0.1 J/m² doesn't settle which would break first.", "notes_on_the_results": {"warnings": ["To fit the cell, the film's area is reduced by over 5%. The metal's surface energy is that strained film's. The comparison with measurements used unstrained ones, so it doesn't test this one.", "The work to part, the contact angle and any cap on the work of adhesion are the strained film's too. A thick film or a drop would shed the strain, and its values would need a less strained cell."]}, "run_times": ["search of a film's placings with PET-MAD (170 atoms): 54 s on 16 vCPUs (AMD EPYC).", "r²SCAN+rVV10 relaxation of a slab, 5 runs (42 to 170 atoms): 41 to 321 s each on 16 vCPUs (AMD EPYC, Intel Xeon).", "r²SCAN+rVV10 relaxation of a metal's crystal and slab, 2 runs (2 atoms): 14 to 29 s each on 16 vCPUs (AMD EPYC)."]}